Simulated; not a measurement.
{"formula": "CdZnSe2", "space_group": "Pmn2_1", "property": "Seebeck coefficient against doping and temperature", "of": {"carriers": "holes"}, "method": {"name": "Boltzmann equation at a constant relaxation time, on HSE06's bands with spin–orbit coupling, as our own script fitted them to its levels and r²SCAN's", "program": "The DFT code and BoltzTraP2 26.3.1"}, "notes": ["BoltzTraP2 interpolated the bands from 144 k-points that symmetry leaves distinct, and misses further points near the edges by about 1 meV.", "Each mass is that of one parabolic band with as many holes and the same conductivity or Seebeck coefficient.", "The values without an axis are for grains of all orientations side by side.", "While one sign of carrier conducts, the coefficient depends on how the relaxation time changes with energy, and not on its length. The second set of values has scattering in proportion to the density of states, which in doped crystals missed measurements by more, nearly always falling short, and sometimes had the wrong sign.", "Doping only moves the Fermi level in the static crystal's bands, which is crude at 10²¹ per cm³. Phonon drag and polarons are left out, and whether the crystal can be so doped or so heated isn't calculated.", "The remaining notes are on the crystal's structure and ground state.", "The gap in r²SCAN+rVV10 is typically 20 to 30% too narrow, by our tests."], "caution": "Some of these results are doubtful; see the notes after them.", "structure": {"cell": {"a": 4.119, "b": 7.26, "c": 6.751}, "sites": [["Cd", "2a", 0, 0.0935, 0], ["Zn", "2a", 0, 0.4228, 0.4973], ["Se", "2a", 0, 0.1042, 0.6106], ["Se", "2a", 0, 0.4351, 0.1325]], "relaxed_in": "r²SCAN+rVV10", "starting_structure": "a calculated one from the Alexandria database"}, "values": {"net_doping_per_cm3": [1e+18, 1e+19, 1e+20, 1e+21], "seebeck_coefficient_microvolt_per_K": {"300 K": [440, 251, 109, 40], "600 K": [567, 372, 197, 77], "900 K": [642, 445, 258, 111]}, "seebeck_coefficient_with_scattering_by_density_of_states_microvolt_per_K": {"300 K": [354, 169, 46, 15], "600 K": [473, 278, 113, 34], "900 K": [546, 350, 169, 53]}, "seebeck_coefficient_by_axis_microvolt_per_K": {"a": {"300 K": [426, 236, 91, 41], "600 K": [545, 350, 177, 76], "900 K": [624, 427, 243, 108]}, "b": {"300 K": [462, 275, 131, 32], "600 K": [591, 394, 212, 69], "900 K": [654, 456, 264, 103]}, "c": {"300 K": [474, 285, 139, 44], "600 K": [605, 409, 226, 85], "900 K": [672, 474, 282, 120]}}, "conductivity_over_relaxation_time_1e18_per_ohm_m_s": {"300 K": [0.046, 0.43, 3.4, 25], "600 K": [0.034, 0.34, 3.1, 24], "900 K": [0.029, 0.29, 2.8, 23]}, "conductivity_over_relaxation_time_by_axis_1e18_per_ohm_m_s": {"a": {"300 K": [0.093, 0.87, 5.8, 34], "600 K": [0.06, 0.58, 4.9, 33], "900 K": [0.047, 0.46, 4.2, 32]}, "b": {"300 K": [0.023, 0.22, 2.1, 18], "600 K": [0.021, 0.21, 2.1, 17], "900 K": [0.02, 0.2, 1.9, 16]}, "c": {"300 K": [0.021, 0.21, 2.1, 22], "600 K": [0.022, 0.22, 2.2, 22], "900 K": [0.022, 0.22, 2.2, 21]}}, "undoped_seebeck_coefficient_microvolt_per_K": {"900 K": -755}, "undoped_seebeck_coefficient_with_scattering_by_density_of_states_microvolt_per_K": {"900 K": -996}, "undoped_seebeck_coefficient_by_axis_microvolt_per_K": {"a": {"900 K": -596}, "b": {"900 K": -843}, "c": {"900 K": -842}}, "undoped_conductivity_over_relaxation_time_1e18_per_ohm_m_s": {"900 K": 6.4e-05}, "undoped_conductivity_over_relaxation_time_by_axis_1e18_per_ohm_m_s": {"a": {"900 K": 6.8e-05}, "b": {"900 K": 5.9e-05}, "c": {"900 K": 6.5e-05}}, "undoped_carriers_of_each_sign_per_cm3": {"900 K": 300000000000000.0}, "fermi_level_below_the_valence_band_top_eV": {"300 K": [-0.07, 0.0, 0.09, 0.31], "600 K": [-0.2, -0.08, 0.06, 0.3], "900 K": [-0.37, -0.19, 0.0, 0.28]}, "conductivity_mass_in_electron_masses": {"300 K": [0.62, 0.65, 0.84, 1.1], "600 K": [0.82, 0.84, 0.92, 1.2], "900 K": [0.96, 0.96, 1.0, 1.2]}, "seebeck_mass_in_electron_masses": {"300 K": [0.66, 0.68, 0.86, 1.3], "600 K": [0.89, 0.9, 1.0, 1.3], "900 K": [1.1, 1.1, 1.1, 1.4]}, "highest_power_factor_over_relaxation_time_1e10_W_per_m_K2_s": {"300 K": 4.6, "600 K": 15, "900 K": 28}, "doping_at_that_power_factor_per_cm3": {"300 K": 3e+20, "600 K": 5e+20, "900 K": 8e+20}, "seebeck_coefficient_at_that_power_factor_microvolt_per_K": {"300 K": 70, "600 K": 107, "900 K": 123}, "with_a_coefficient_of_at_least_100_microvolt_per_K": {"highest_power_factor_over_relaxation_time_1e10_W_per_m_K2_s": {"300 K": 4.1}, "doping_at_that_power_factor_per_cm3": {"300 K": 1e+20}, "seebeck_coefficient_at_that_power_factor_microvolt_per_K": {"300 K": 101}}, "gap_of_these_bands_eV": 1.77}, "ground_state": {"method": "r²SCAN+rVV10", "program": "dft", "energy_above_hull_meV_per_atom": 17, "magnetic_order": "none"}, "notes_on_the_results": {"notes": ["The bands are r²SCAN's, corrected by a fit to HSE06's own levels at 40 k-points. Near the edges the fit misses a point that is left out of it by about 2 meV, on average.", "The bands have a gap of 1.77 eV, against a gap of 1.30 eV in r²SCAN with spin–orbit coupling.", "Within 0.3 eV of their top, the valence bands have maxima at Γ (one valley) and at Γ (one valley, 0.13 eV lower).", "The undoped values hang on the gap, and the coefficient above all on the assumption that electrons and holes have the same relaxation time. At 900 K they hold only for a perfect crystal, since a real one's defects can outnumber so few carriers. At 900 K the coefficient can be tens of μV/K off, since the sums count no state over 18 kT from the Fermi level. At 300 and 600 K the gap is too wide for the sums to give them.", "The highest power factor is sought among the dopings of 10¹⁷ to 10²¹ per cm³ that give the coefficient the carriers' own sign, and leave the Fermi level within 0.5 eV of the gap. At 300 K its coefficient is under 100 μV/K in size, so the carriers' own conduction of heat would leave a poor thermoelectric.", "The remaining notes are on the crystal's structure and ground state.", "Another structure of this formula, one built by analogy in space group I-42d, lies 13 meV per atom below the crystal."], "on_the_method": {"known_error": "In our only tests with gaps over 1 eV in r²SCAN, on three oxides and TiCoSb, whose gaps reach 2.2 eV, it fell short of all 14 measured coefficients, typically by a third."}}, "run_times": {"this_property": ["r²SCAN single point, 2 runs (8 atoms): 6 s (54 k-points) and 13 s (180 k-points) on 4 vCPUs (AMD EPYC).", "r²SCAN single point with band energies, 2 runs (8 atoms, 54 k-points): 7 s (bands at 4 k-points) and 13 s (bands at 78 k-points) on 4 vCPUs (AMD EPYC).", "r²SCAN+SOC single point with band energies, 4 runs (8 atoms, 54 k-points): from 21 s (bands at 27 k-points) to 31 s (bands at 58 k-points) on 16 vCPUs (AMD EPYC), summing to 1.7 min.", "r²SCAN+SOC single point with band energies (8 atoms, 54 k-points, bands at 10 k-points): 39 s on 4 vCPUs (AMD EPYC).", "Gaussian-process model of a hybrid's correction to the bands, 3 runs: 1 to 2 s each on 4 vCPUs (AMD EPYC), summing to 5 s.", "HSE06+SOC single point with band energies, 2 runs (8 atoms, 24 k-points, light settings): 2.4 min (bands at 12 k-points) and 4.2 min (bands at 18 k-points) on 16 vCPUs (AMD EPYC).", "BoltzTraP2, band interpolation and Boltzmann transport (8 atoms, 14 bands, 144 irreducible k-points): 9 s on 4 vCPUs (AMD EPYC).", "BoltzTraP2, band interpolation and search for valleys (8 atoms, 14 bands, 144 irreducible k-points): 7 s on 4 vCPUs (AMD EPYC).", "Together these used 2.3 vCPU-hours."]}}